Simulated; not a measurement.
{"formula": "Fe2Co5AlB2", "space_group": "P4/mbm", "property": "band gap", "method": {"name": "HSE06, without phonons or spin–orbit coupling", "program": "dft", "known_error": "In our tests HSE06 closed several narrow gaps, of up to 0.3 eV, and an optical one of 0.75 eV. A zero can also be false where the real crystal has a lower symmetry."}, "notes": ["The remaining notes are on the crystal's structure and ground state.", "r²SCAN puts the magnetic metals Cr, Fe and Co too low in energy beside many of their compounds, so one that has been made can seem unstable, most of all where that element is among its competing phases.", "r²SCAN can give a metal moments that are too large, or that the real one lacks, and can choose the wrong order."], "values": {"band_gap_eV": 0.0}, "structure": {"cell": {"a": 8.448, "c": 2.802}, "sites": [["Fe", "4g", 0.1767, 0.6767, 0], ["Co", "2c", 0, 0.5, 0.5], ["Co", "8j", 0.0706, 0.2176, 0.5], ["Al", "2a", 0, 0, 0], ["B", "4g", 0.3759, 0.8759, 0]], "relaxed_in": "r²SCAN", "starting_structure": "a calculated one from the Alexandria database"}, "ground_state": {"method": "r²SCAN", "program": "dft", "energy_above_hull_meV_per_atom": 83, "band_gap_eV": 0.0, "magnetic_order": "ferromagnetic"}, "notes_on_the_results": {"notes": ["Neither spin has a gap at the Fermi level in HSE06."]}, "run_times": {"this_property": ["HSE06 single point with band energies (20 atoms, 108 k-points, bands at 7 k-points, spin-polarised): 3.1 min on 16 vCPUs (Intel Xeon).", "HSE06 single point (20 atoms, 108 k-points, spin-polarised): 4.8 min on 16 vCPUs (Intel Xeon).", "Together these used 2.1 vCPU-hours."]}}